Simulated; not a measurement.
{"formula": "Ba2Bi2O5", "space_group": "P4/mmm", "property": "relaxed structure and formation energy", "method": {"name": "r²SCAN", "program": "dft", "known_error": "On oxides and halides in our tests, it missed measured formation enthalpies by 0.07 eV per atom and volumes by 1% on average. Its competing phases and elements may have used one too. Put on one zero, their energies agreed within 0.13 meV per atom in nine of ten, but about one magnetic run in fifty ended in another state."}, "notes": ["A learned potential took the relaxation's first steps, and DFT finished it. No distortion of lower symmetry was looked for, except any that an order of spins or orbitals brings, so the crystal may be unstable against one.", "The values with spin–orbit coupling rest on a further run, with no atom moved. All the others leave it out. In our tests on four compounds of Pb, formation energies lay 0.12 eV per atom below measured enthalpies on average without the coupling, and 0.03 below with it.", "The hull is built from a list of measured and predicted phases of these elements, in the same method. Most of those were relaxed by a learned potential and then loosely by DFT, which in a few left the potential's cell as it was.", "Without spin–orbit coupling, which lowers free atoms of Tl, Pb, Bi and Po, the cohesive energy is too high.", "The states at the Fermi level are averaged over about 0.1 eV.", "A label such as Ba1 counts that element's sites, in the structure's order.", "The formation energy is relative to bcc Ba, rhombohedral Bi and O₂ molecules."], "caution": "Some of these results are doubtful; see the notes after them.", "values": {"formation_energy_eV_per_atom": -1.999, "energy_above_hull_meV_per_atom": 94, "cohesive_energy_eV_per_atom": 4.54, "band_gap_eV": 0.0, "states_at_fermi_level_per_eV_per_atom": 0.05, "unenhanced_sommerfeld_coefficient_mJ_per_K2_per_mol_of_atoms": 0.12, "density_g_per_cm3": 7.9, "volume_Å3_per_atom": 18.05, "magnetic_order": "none", "formation_energy_with_spin_orbit_eV_per_atom": -1.905, "band_gap_with_spin_orbit_eV": 0.0, "states_at_fermi_level_with_spin_orbit_per_eV_per_atom": 0.06, "dimensions_of_bonding": 3, "is_polar": false, "nearest_neighbours_Å": {"Bi–O": 2.1, "Ba–O": 2.94}, "neighbours": {"Ba1": "12 O (8 at 3.07 and 4 at 3.22 Å) [BaO₁₂ cuboctahedron]", "Ba2": "8 O at 2.94 Å [BaO₈ cube]", "Bi": "5 O (1 at 2.10 and 4 at 2.28 Å) [BiO₅ square pyramid]", "O1": "2 Bi at 2.10 Å (180° apart) and 4 Ba at 3.22 Å", "O2": "2 Bi at 2.28 Å (178° apart) and 4 Ba (2 at 2.94 and 2 at 3.07 Å)"}, "shortest_distances_of_other_pairs_Å": {"Bi–Bi": 3.64, "Ba–Bi": 3.7, "Ba–Ba": 3.92}, "lowest_mixture_of_other_formulas": [{"formula": "Ba3Bi2O6", "space_group": "P-1", "share_of_atoms": 0.611, "formation_energy_eV_per_atom": -2.222, "structure_is_by_analogy": true}, {"formula": "BaBi2O4", "space_group": "C2/m", "share_of_atoms": 0.389, "formation_energy_eV_per_atom": -1.831, "structure_is_by_analogy": true}], "energy_above_that_mixture_meV_per_atom": 71}, "structure": {"cell": {"a": 4.553, "c": 7.835}, "sites": [["Ba", "1a", 0, 0, 0], ["Ba", "1b", 0, 0, 0.5], ["Bi", "2h", 0.5, 0.5, 0.2677], ["O", "1c", 0.5, 0.5, 0], ["O", "4i", 0, 0.5, 0.263]], "relaxed_in": "r²SCAN", "before_relaxation": {"source": "a calculated one from the Open Quantum Materials Database", "space_group": "P4/mmm", "cell": {"a": 4.564, "c": 7.884}, "sites": [["Ba", "1a", 0, 0, 0], ["Ba", "1b", 0, 0, 0.5], ["Bi", "2h", 0.5, 0.5, 0.2694], ["O", "1c", 0.5, 0.5, 0], ["O", "4i", 0, 0.5, 0.2671]]}}, "notes_on_the_results": {"notes": ["Through its 12 O, Ba1 shares faces with 6 Ba and 8 Bi, and corners with 12 Ba. Through its 8 O, Ba2 shares faces with 2 Ba, edges with 4 Ba and 8 Bi, and corners with 8 Ba. Through its 5 O, Bi shares faces with 4 Ba, edges with 4 Ba, and corners with 5 Bi (Bi–O–Bi 178 to 180°).", "The crystal lies 94 meV per atom above another structure of this formula, one from our own calculations in space group P2_1/m. That structure has a formation energy of −2.094 eV per atom and 21.6 Å³ per atom, and is listed with 18 atoms in its primitive cell. On its own mesh of k-points, that structure's gap is 2.7 eV in r²SCAN.", "Another structure of this formula, one from the Materials Project in space group P2_1/c, lies 92 meV per atom below the crystal.", "No moments survive from a start with parallel spins.", "It has no gap, as the valence and conduction bands overlap, by at least 0.45 eV.", "With spin–orbit coupling it has no gap, as the valence and conduction bands overlap by at least 0.47 eV. Without it there is none, as they overlap by at least 0.45 eV. The two overlaps come from different k-points, so a change in them needn't all be the coupling's.", "Its bands, in r²SCAN, touch or overlap only slightly, and that functional can close a real gap."]}, "run_times": {"relaxation_and_ground_state": ["The learned potential PET-MAD, first guess at the structure, which DFT may not use (9 atoms): 11 s on 4 vCPUs (Intel Xeon).", "r²SCAN single point, 4 runs (9 atoms): from 6 s (128 k-points, light settings) to 13 s (512 k-points) on 4 vCPUs (AMD EPYC), summing to 37 s.", "r²SCAN relaxation, 2 runs (9 atoms): 14 s (128 k-points, 5 steps) and 15 s (216 k-points, 4 steps) on 4 vCPUs (AMD EPYC).", "r²SCAN single point with band energies, 2 runs (9 atoms, 294 k-points): 8 s (bands at 129 k-points) and 19 s (bands at 420 k-points) on 16 vCPUs (AMD EPYC).", "r²SCAN single point with band energies, 2 runs (9 atoms, 294 k-points): 11 s (bands at 10 k-points) and 13 s (bands at 7 k-points) on 4 vCPUs (AMD EPYC).", "r²SCAN single point with density of states (9 atoms, 128 k-points, 1,024-point k-mesh for the density of states): 24 s on 4 vCPUs (AMD EPYC).", "r²SCAN+SOC single point with density of states (9 atoms, 128 k-points, 1,024-point k-mesh for the density of states): 15 s on 16 vCPUs (AMD EPYC).", "r²SCAN+SOC single point with band energies (9 atoms, 128 k-points, bands at 13 k-points): 9 s on 16 vCPUs (AMD EPYC).", "Together these used 22 vCPU-minutes."]}}